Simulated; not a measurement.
{"formula": "C10H4F2O2S", "space_group": "Pnma", "property": "Bader charges", "method": {"name": "r²SCAN+rVV10, with Bader's analysis of the density", "program": "our DFT code", "known_error": "In our tests on over 100 crystals, our DFT code's and VASP's mean charges of an element differed by 0.01 e in the median, and by about 0.3 e at most, in perchlorates, where our DFT code's match a calculation with all the electrons."}, "notes": ["Sites are numbered by element in the order of the structure's list, and are given only where an element's atoms differ by 0.05 e or more.", "A Bader charge is not an oxidation state: in a salt it's usually smaller, and in an alloy it also counts how the atoms share the space.", "Our own script averages the atoms' charges, and gives any maximum of the density on a bond between two like atoms of a non-metal or metalloid to those atoms.", "The remaining notes are on the crystal's structure and ground state.", "In a crystal of molecules, the gap in r²SCAN+rVV10 was typically 35 to 45% narrower than by G₀W₀ in our tests."], "values": {"mean_charges_e": {"C": 0.28, "H": 0.13, "O": -1.17, "S": 0.34, "F": -0.68}, "charges_of_unlike_sites_e": {"C1": 0.04, "C2": 0.53, "C3": 0.56, "C4": -0.21, "C5": 0.5}, "mean_basin_volumes_Å3": {"C": 9.5, "H": 6.1, "O": 14.2, "S": 24.5, "F": 16.1}}, "structure": {"cell": {"a": 19.739, "b": 11.493, "c": 3.65}, "sites": [["C", "8d", 0.0092, 0.1894, 0.1897], ["C", "8d", 0.0652, 0.1314, 0.3216], ["C", "8d", 0.1217, 0.1894, 0.4567], ["C", "8d", 0.2105, 0.6416, 0.3071], ["C", "8d", 0.2297, 0.1885, 0.694], ["H", "8d", 0.0337, 0.6405, 0.9117], ["H", "8d", 0.1968, 0.5512, 0.3343], ["O", "8d", 0.1743, 0.124, 0.5891], ["S", "4c", 0.3456, 0.25, 0.9144], ["F", "8d", 0.067, 0.0141, 0.3256]], "relaxed_in": "r²SCAN+rVV10", "starting_structure": "a measured one from the Crystallography Open Database"}, "ground_state": {"method": "r²SCAN+rVV10", "program": "our DFT code", "energy_above_hull_meV_per_atom": 377, "magnetic_order": "none"}, "run_times": {"this_property": ["Our DFT code, r²SCAN+rVV10 single point with Bader charges (76 atoms, 60 k-points): 71 s on 16 vCPUs (Intel Xeon)."]}}